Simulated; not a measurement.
{"formula": "CsKAu4P2", "space_group": "I-4m2", "property": "refractive index and optical absorption", "method": {"name": "r²SCAN+rVV10 by independent particles, moved to HSE06's gap, without excitons, local fields, phonons or spin–orbit coupling", "program": "dft", "known_error": "In our tests on 54 crystals with direct gaps over 1.2 eV, it missed the refractive index measured below the gap by 3% on average, while Abbe numbers were about a quarter too high, and absorption near the edge was often only half the measured."}, "notes": ["If p, d or f levels of Au form a band edge, spin–orbit coupling mixes them, which can shrink the spread between polarisations.", "The onsets share the error of HSE06's gap. In our tests on 150 semiconductors to which it gave 1 to 4 eV, HSE06 missed the measured gap by 0.3 eV on average, and was up to about 1 eV too narrow in ionic ones.", "The remaining notes are on the crystal's structure and ground state.", "With spin–orbit coupling a gap in r²SCAN+rVV10 is usually too narrow, so it needn't be nearer the real one than the gap without."], "caution": "Some of these results are doubtful; see the notes after them.", "structure": {"cell": {"a": 5.853, "c": 14.529}, "sites": [["Cs", "2a", 0, 0, 0], ["K", "2c", 0, 0.5, 0.25], ["Au", "8i", 0.2475, 0, 0.3735], ["P", "2b", 0, 0, 0.5], ["P", "2d", 0, 0.5, 0.75]], "relaxed_in": "r²SCAN+rVV10", "starting_structure": "a calculated one from the Open Quantum Materials Database"}, "values": {"refractive_index_at_long_wavelengths": 3.15, "electronic_permittivity": 9.92, "refractive_index_at_589_nm": 3.45, "refractive_index_at_589_nm_by_polarisation": {"across c": 2.41, "along c": 4.95}, "birefringence_at_long_wavelengths": 0.414, "birefringence_at_589_nm": 2.536, "abbe_number": null, "onset_of_direct_absorption_at_1_per_μm_eV": 1.25, "onset_above_band_gap_eV": 0.01, "onset_of_direct_absorption_at_10_per_μm_eV": 1.67, "direct_absorption_at_589_nm_per_μm": 44, "efficiency_of_an_ideal_solar_cell_0.5_μm_thick_by_direct_absorption_percent": 32.5}, "ground_state": {"method": "r²SCAN+rVV10", "program": "dft", "energy_above_hull_meV_per_atom": 49, "magnetic_order": "none"}, "notes_on_the_results": {"notes": ["Every transition is moved up by 0.30 eV, which makes the least direct gap 1.24 eV, as in HSE06. That is also its band gap.", "The transition across r²SCAN+rVV10's least direct gap, at Γ, is allowed: its Kane energy 2|p|²/m is 5.54 eV, as a mean over polarisations (8.3 across c and 0.00 along c). That is summed over the 2 transitions within about 0.03 eV of the lowest.", "Some polarisation reaches 1 per μm at 1.24 eV, and at 1.79 eV all of them do, a spread of 0.55 eV. By axis, it is first reached at 1.24 eV across c and 1.79 eV along c.", "Up to 8 eV, the mean ε₂, smoothed by 0.1 eV, has a peak of 15 at 2.0 eV.", "Light of 589 nm lies above the direct gap, so the index there is the real part of a complex one, which we haven't tested and which can change fast with the wavelength. The mean index doesn't rise from 656 nm to 486, where it is 4.46 and 2.89, so it has no Abbe number.", "Sunlight (AM1.5G) offers 38.2 mA/cm² above the band gap of 1.24 eV, of which a film 500 nm thick on a mirror, with no reflection at its front, absorbs 37.6. With only the radiative loss of a perfect absorber with that gap, a film's efficiency would be 32.5%.", "Spin–orbit coupling, which is left out, narrows the least direct gap by 0.16 eV, and may move the onsets by as much.", "The remaining notes are on the crystal's structure and ground state.", "The crystal's relaxation began in space group I-4 with 8 atoms in the primitive cell, and ended within 0.03 Å of the higher symmetry of space group I-4m2.", "At its size, the gap in r²SCAN+rVV10 is typically 20 to 40% too narrow, by our tests, and can be under half the real one."]}, "run_times": {"this_property": ["HSE06 single point with band energies (8 atoms, 75 k-points, bands at 6 k-points): 66 s on 16 vCPUs (Intel Xeon).", "r²SCAN+rVV10 single point with independent-particle optics (8 atoms, 144 k-points, 36-point k-mesh for the optics, 96 bands, k·p interpolation between the k-points): 65 s on 4 vCPUs (Intel Xeon).", "r²SCAN+rVV10 single point with independent-particle optics (8 atoms, 144 k-points, 1 k-point for the optics, 14 empty bands): 62 s on 4 vCPUs (Intel Xeon).", "Together these used 26 vCPU-minutes."]}}